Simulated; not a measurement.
{"formula": "Ca2Rh5SnB2", "space_group": "P4/mbm", "property": "relaxed structure and formation energy", "method": {"name": "r²SCAN", "program": "dft", "known_error": "On alloys and other crystals with few anions or none in our tests, it missed measured formation enthalpies by 0.05 eV per atom and volumes by 1.5% on average. Its competing phases and elements may have used any of our builds. Put on one zero, their energies agreed within 0.13 meV per atom in nine of ten, but about one magnetic run in fifty ended in another state."}, "notes": ["A learned potential took the relaxation's first steps, and DFT finished it. No distortion of lower symmetry was looked for, except any that an order of spins or orbitals brings, so the crystal may be unstable against one.", "The values with spin–orbit coupling rest on a further run, with no atom moved. All the others leave it out.", "The hull is built from a list of measured and predicted phases of these elements, in the same method. Most of those were relaxed by a learned potential and then loosely by DFT, which in a few left the potential's cell as it was.", "In our tests the cohesive energies of 22 transition metals missed by 0.4 eV per atom on average, and a compound carries its elements' errors in proportion.", "The states at the Fermi level are averaged over about 0.1 eV.", "A label such as Rh1 counts that element's sites, in the structure's order.", "Our list of phases has no other structure of this formula, so none was compared.", "r²SCAN puts grey tin, the reference for Sn, about 0.1 eV per atom too far below white tin, the metal (against the real difference in Mehl et al., arXiv:2010.07168). So a metal's formation energy can be about 0.1 eV too high for each Sn atom, as our fit to measured intermetallics also finds, with a wide scatter. That changes its energy above the hull only where elemental Sn is a competing phase."], "structure": {"cell": {"a": 9.794, "c": 3.029}, "sites": [["Ca", "4g", 0.1771, 0.6771, 0], ["Rh", "2c", 0, 0.5, 0.5], ["Rh", "8j", 0.0695, 0.2265, 0.5], ["Sn", "2a", 0, 0, 0], ["B", "4g", 0.3796, 0.8796, 0]], "relaxed_in": "r²SCAN", "before_relaxation": {"source": "a calculated one from the Alexandria database", "space_group": "P4/mbm", "cell": {"a": 9.884, "c": 3.048}, "sites": [["Ca", "4g", 0.1769, 0.6769, 0], ["Rh", "2c", 0, 0.5, 0.5], ["Rh", "8j", 0.07, 0.2261, 0.5], ["Sn", "2a", 0, 0, 0], ["B", "4g", 0.38, 0.88, 0]]}}, "values": {"formation_energy_eV_per_atom": -0.678, "energy_above_hull_meV_per_atom": 0, "cohesive_energy_eV_per_atom": 5.38, "band_gap_eV": 0.0, "states_at_fermi_level_per_eV_per_atom": 0.24, "unenhanced_sommerfeld_coefficient_mJ_per_K2_per_mol_of_atoms": 0.57, "density_g_per_cm3": 8.4, "volume_Å3_per_atom": 14.53, "magnetic_order": "none", "formation_energy_with_spin_orbit_eV_per_atom": -0.674, "band_gap_with_spin_orbit_eV": 0.0, "states_at_fermi_level_with_spin_orbit_per_eV_per_atom": 0.24, "dimensions_of_bonding": 3, "is_polar": false, "nearest_neighbours_Å": {"Rh–B": 2.19, "Rh–Sn": 2.77, "Ca–B": 2.8}, "neighbours": {"Ca": "3 B (1 at 2.80 and 2 at 2.97 Å), 10 Rh (2 at 2.88, 4 at 2.95 and 4 at 3.00 Å) and 2 Ca at 3.03 Å", "Rh1": "4 B at 2.25 Å, 6 Rh (4 at 2.76 and 2 at 3.03 Å) and 4 Ca at 2.88 Å", "Rh2": "2 B at 2.19 Å (88° apart), 4 Rh (1 at 2.76, 1 at 2.83 and 2 at 3.03 Å), 2 Sn at 2.77 Å and 4 Ca (2 at 2.95 and 2 at 3.00 Å)", "Sn": "8 Rh at 2.77 Å and 2 Sn at 3.03 Å", "B": "6 Rh (4 at 2.19 and 2 at 2.25 Å) and 3 Ca (1 at 2.80 and 2 at 2.97 Å)"}, "shortest_distances_of_other_pairs_Å": {"Ca–Sn": 3.61}, "lowest_mixture_of_other_formulas": [{"formula": "CaRh3B2", "space_group": "P6/mmm", "share_of_atoms": 0.6, "formation_energy_eV_per_atom": -0.687, "structure_is_from": "the Materials Project"}, {"formula": "CaRh2Sn", "space_group": "P6_3/mmc", "share_of_atoms": 0.4, "formation_energy_eV_per_atom": -0.599, "structure_is_by_analogy": true}], "energy_above_that_mixture_meV_per_atom": -27}, "notes_on_the_results": {"notes": ["The formation energy is relative to fcc Ca, fcc Rh, grey Sn and α-rhombohedral B.", "The relaxed crystal is itself among the listed phases, one from Alexandria.", "No lower state came from starting with parallel spins.", "Its electrons could fill whole bands, but these overlap the next by at least 1.57 eV."]}, "run_times": {"relaxation_and_ground_state": ["The learned potential PET-MAD, first guess at the structure, which DFT may not use (20 atoms): 9 s on 4 vCPUs (AMD EPYC).", "r²SCAN single point, 4 runs (20 atoms): from 24 s (108 k-points, light settings) to 52 s (108 k-points, spin-polarised, light settings) on 4 vCPUs (Intel Xeon), summing to 2.8 min.", "r²SCAN single point (20 atoms, 288 k-points): 22 s on 16 vCPUs (Intel Xeon).", "r²SCAN relaxation (20 atoms, 126 k-points, 4 steps): 9 s on 16 vCPUs (Intel Xeon).", "r²SCAN single point with band energies (20 atoms, 144 k-points, bands at 108 k-points): 27 s on 16 vCPUs (Intel Xeon).", "r²SCAN single point with density of states (20 atoms, 90 k-points, 720-point k-mesh for the density of states): 27 s on 16 vCPUs (Intel Xeon).", "r²SCAN+SOC single point with density of states (20 atoms, 90 k-points, 720-point k-mesh for the density of states): 98 s on 16 vCPUs (Intel Xeon).", "Together these used 61 vCPU-minutes."]}}